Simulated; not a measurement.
{"material": "amorphous Hf₆₀La₂₇Si₁₃ oxide", "nominal_atomic_percent": {"Hf": 20.94, "La": 9.42, "O": 65.1, "Si": 4.54}, "how_its_cells_were_made": "The learned potential PET-MAD-S 1.6 cooled 6 melts of about 101 atoms (starting temperature 4400 to 4500 K) at 96 to 99 K/ps, with its pressure corrected to DFT's, to 45% of their starting temperature, and then to 300 K in a few ps. VASP, in r²SCAN+rVV10 without spin, then relaxed each glass's atoms and volume at 0 K. Springs kept the hot anions from pairing. So fast a quench leaves more disorder than a real glass has, and the composition may really crystallise or unmix.", "cell": "Number 4 of 6. One cell's values scatter about the glass's.", "atoms_in_the_cell": {"Hf": 21, "La": 10, "O": 65, "Si": 4}, "structure": {"method": "A learned potential's quench, last relaxed in r²SCAN+rVV10 by our DFT code.", "cubic_cell_side_angstrom": 11.073, "positions_angstrom": {"Hf": [[1.78, 5.97, 1.37], [9.55, 9.82, 10.5], [6.88, 10.39, 5.93], [6.83, 4.45, 9.64], [7.2, 5.65, 3.64], [10.04, 4.07, 4.51], [0.96, 9.1, 3.54], [2.9, 10.83, 5.97], [1.25, 3.44, 9.62], [1.56, 0.48, 8.78], [10.33, 9.38, 7.16], [1.37, 8.34, 9.48], [4.56, 9.8, 8.54], [9.1, 7.93, 4.5], [6.85, 2.16, 4.61], [9.63, 7.06, 1.12], [8.98, 0.15, 2.56], [6.38, 9.48, 3.03], [9.15, 3.8, 1.21], [10.52, 0.97, 5.26], [6.4, 7.63, 11.02]], "La": [[6.74, 1.23, 0.06], [4.88, 2.21, 7.93], [2.66, 3.42, 4.56], [0.96, 1.33, 1.79], [3.8, 5.75, 9.44], [3.38, 9.29, 0.98], [4.62, 3.94, 1.32], [1.24, 6.0, 6.95], [4.1, 7.14, 4.12], [8.92, 1.82, 8.11]], "O": [[10.48, 3.39, 2.69], [9.89, 2.78, 6.02], [5.54, 4.79, 7.8], [6.44, 9.23, 7.72], [8.9, 5.69, 10.62], [6.91, 1.34, 6.48], [7.24, 3.61, 0.38], [10.87, 8.11, 10.87], [0.16, 7.78, 7.93], [9.19, 5.94, 4.72], [2.42, 7.24, 10.96], [5.44, 5.53, 2.83], [2.66, 9.87, 7.8], [5.59, 2.25, 2.89], [8.7, 1.83, 1.51], [10.31, 8.04, 2.78], [3.68, 1.01, 4.5], [2.15, 7.66, 2.59], [10.98, 5.58, 1.24], [4.94, 8.49, 10.05], [0.65, 10.9, 6.5], [8.88, 8.92, 8.71], [7.52, 7.61, 3.19], [8.47, 5.54, 2.01], [3.21, 2.03, 2.22], [7.43, 10.49, 1.58], [3.69, 5.48, 5.87], [6.95, 2.49, 9.05], [4.91, 3.55, 10.05], [5.55, 8.87, 4.75], [1.86, 10.4, 2.32], [8.74, 1.35, 4.19], [2.45, 4.18, 8.24], [7.89, 3.79, 4.02], [2.48, 9.16, 4.87], [10.73, 10.79, 3.64], [5.29, 3.42, 5.58], [2.33, 10.01, 10.18], [10.26, 3.5, 10.54], [6.26, 0.24, 4.22], [6.19, 6.0, 5.43], [0.26, 2.03, 8.48], [0.77, 4.78, 5.03], [8.16, 9.79, 4.2], [4.95, 0.33, 9.5], [11.06, 10.19, 9.03], [10.3, 10.78, 1.01], [2.82, 4.95, 2.74], [7.08, 6.98, 8.94], [0.12, 5.21, 8.96], [2.67, 7.28, 8.29], [8.26, 8.36, 0.27], [5.43, 8.21, 1.67], [8.66, 4.31, 8.52], [5.76, 5.8, 10.94], [4.76, 10.84, 2.21], [9.03, 10.88, 6.56], [1.88, 1.68, 10.43], [8.43, 0.3, 9.92], [10.86, 8.57, 5.31], [0.95, 1.93, 4.37], [4.82, 10.75, 6.68], [2.36, 4.52, 0.02], [8.35, 8.13, 6.47], [2.73, 1.37, 7.32]], "Si": [[4.36, 1.12, 3.02], [9.77, 4.81, 9.57], [7.65, 8.14, 7.99], [5.23, 4.96, 6.2]]}}, "density": {"method": "The volume that VASP's r²SCAN+rVV10 gave after the learned potential's quench.", "known_error": "It was 4% from the measured density (root mean square) in 45 oxide glasses and dense films.", "g_per_cm3": 7.69}, "thermal_conductivity": {"method": "Calculated by the harmonic theory of Allen and Feldman, in r²SCAN+rVV10 without spin, by our plane-wave PAW DFT code. That relaxed the cell's atoms again at its volume, to 0.003 eV/Å, and found its force constants by perturbation theory, at 500 eV and Γ. They were interpolated to 4×4×4 wavevectors, with the long-ranged forces of the Born charges. A mode's diffusivity sums its couplings to the others by the heat flux, and we gave that sum's delta function a Gaussian's standard deviation of 1.1 meV, which is four spacings of the lower half of the modes. The modes have Bose–Einstein statistics, and the structure is frozen at every temperature. Anharmonicity, the long free paths of sound waves, any electrons' heat and a film's interfaces are left out.", "known_error": "It usually reads low, and it failed its check on films. For about 55 bulk oxide glasses at room temperature, it gave a median 0.8 of the measured value, and 0.65 to 1.1 for eight in ten. About a quarter of those were measured as diffusivities, which we multiplied by our own heat capacities. For 19 oxide and nitride films the median was 0.8 too, but that range was 0.5 to 1.6, and it predicted the changes between one laboratory's films no better than assuming none. In–Zn and In–Ga–Zn oxides read 0.45 to 0.75, and no oxide of Hf or Zr could be checked. Other temperatures are nearly unchecked, and the cold values can be much lower still, as Si₃N₄'s was at 100 K.", "at_300_k_w_per_m_k": 0.73, "along_x_y_and_z_at_300_k_w_per_m_k": [0.728, 0.754, 0.709], "by_temperature_w_per_m_k": {"100 K": 0.384, "150 K": 0.517, "200 K": 0.613, "250 K": 0.682, "300 K": 0.73, "400 K": 0.79, "500 K": 0.823, "600 K": 0.842}}, "dielectric_response": {"method": "Perturbation theory in r²SCAN+rVV10 by our DFT code, on a shifted 2×2×2 mesh, with the ions' part from the harmonic modes at Γ. One soft mode can dominate that part in a cell.", "known_error": "These weren't themselves checked against measurements. In 356 oxide cells both constants were a median 2% above those of a method in VASP, whose static constant erred by about 25% against measured oxides. That one was 1.6 to 1.8 times too high for five of nine films with much La or Zr, and only 0.4 to 0.6 of the four highest measured constants, those of Nb₂O₅, SrTa₂O₆, LaLuO₃ and a bismuth borate.", "electronic_dielectric_constant": 4.05, "static_dielectric_constant": 18.7, "mean_born_charges_e": {"Hf": 4.84, "La": 4.2, "O": -2.42, "Si": 3.36}}, "run_times": ["r²SCAN+rVV10 relaxation, perturbation theory with a field and Allen–Feldman sums in our DFT code (100 atoms): 886 s on 16 vCPUs (AMD EPYC)."]}